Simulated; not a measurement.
{"material": "amorphous SiO₂/largely crystalline HfO₂ with an oxide layer of 50% Bi and 50% Rb", "family": "dipole layers between amorphous silica and largely crystalline hafnia", "design": {"dopant": "Rb", "codopant": "Bi", "share": 50}, "added_cations_1e14_per_cm2": {"Bi": 3.63, "Rb": 3.63}, "method": "Learned potentials made this structure. NEP89 quenched the two films, and PET-MAD relaxed them, and then, with every mass set to 25 u, melted the middle of the stack at 5000 K, held it at 3200 K for 4.5 ps, cooled it to 1400 K in 9 ps and then to 100 K, and relaxed it. r²SCAN in our DFT code at 500 eV (PAW, Γ point, dipole correction) then relaxed it for up to 12 steps, towards 0.12 eV/Å. Atoms tagged 0 stayed where the potentials put them, and those tagged 2 moved as one body. The undoped stacks' and crystalline oxides' values were calculated beforehand in our DFT code, with the same PAW files. A threshold shift is the vacuum step of a blank, which is the same stack with a layer of HfO₂, less this stack's.", "check_against_measurements": {"summary": "This method missed its check against measured shifts twice. At first, against the stack with no layer, only three of La, Al, Y, Mg and Sc had the right sign, where four were asked. The blank was brought in after that, and Ti, Ta, Sr and three lanthanides were tried, the last with Y standing in for them in the melt. Differences between layers were then 0.32 V off (root mean square), where 0.25 was allowed and predicting no change gives 0.44. Against the blank, ten of the 11 shifts were too negative, and two of the three measured as positive weren't reproduced. The most negative shift was about twice the largest reported for it, and for the four new elements with negative measured shifts, differences were no better than predicting none. So the check supports a large change's direction, and not its size. Most measured doses are unknown, and two values are inferred from abstracts. The other elements, and the gap, thickness and energy, are unchecked.", "properties": {"threshold shift": {"bar": "missed, with differences between layers 0.32 V off, where 0.25 was allowed and predicting no change gives 0.44, and two of three measured positive shifts not reproduced", "least_change_taken_as_resolved": "0.75 V"}}}, "limits": "There is no silicon channel, gate metal or fixed charge, and the layer was put at the interface by hand. The potentials have no explicit long-range electrostatics. PET-MAD's energies favour large dipoles more than r²SCAN's do, so it probably exaggerates differences between layers. The slab's free faces can set its gap. The melt's height is fixed by an assumed volume for each oxide, which the added thickness mostly repeats.", "zero_of_the_shifts": "The blank only adds HfO₂ to HfO₂, which should shift nothing, yet its vacuum step lies 0.26 ± 0.05 V from that of the stack with no layer, for an unknown cause. So the zero of these shifts is unsure by about that much, and those from the blank were mostly more negative than the measured ones.", "cells": 125, "threshold_shift_V": {"mean": -1.422, "standard_error": 0.084}, "added_thickness_angstrom": {"mean": 3.035, "standard_error": 0.03}, "slab_gap_r2SCAN_plus_HSE06_opening_eV": {"mean": 4.129, "standard_error": 0.101}, "energy_per_cation_from_crystalline_oxide_eV": {"mean": -1.209, "standard_error": 0.032}, "single_cells_shifts_V": [-2.4, -2.76, -1.18, -1.31, -0.47, -2.8, -1.85, -2.46, -2.76, -0.8, -1.01, -2.32, -2.62, -0.5, -0.28, -1.93, -2.12, -0.75, -3.9, -1.37, -0.78, -1.04, -2.44, -3.91, -0.68, -1.62, -2.13, -2.59, 0.15, -0.79, -3.12, -1.46, -1.86, -0.76, -1.9, -1.71, -1.48, -0.46, -1.45, 0.02, -0.46, -0.81, -2.94, -0.77, -1.34, -1.01, 0.68, -0.49, -2.13, -1.88, -0.89, -2.61, -1.81, -0.89, -1.29, -1.86, -1.31, -1.5, -2.86, -2.87, -0.33, -2.0, -1.43, -1.3, -0.9, -0.61, -1.58, -1.1, -2.47, -1.54, -1.24, -1.58, -0.45, -1.5, -1.62, -1.96, -2.35, -1.08, -1.68, 0.3, -2.72, -2.49, -2.14, -1.68, -0.1, -0.87, -0.37, -0.94, -0.67, -1.0, -0.29, -0.81, -0.31, 0.49, -1.34, -1.13, -2.3, -0.86, -2.6, -1.43, -0.77, -3.84, -1.52, -1.81, -0.98, -1.04, 0.76, -2.13, -1.62, -2.77, -1.3, -1.81, -0.55, -1.82, -1.19, -1.73, -1.69, 0.61, -1.53, -1.91, 0.52, -2.09, -1.42, -1.26, -0.17], "report": "Means over 125 cells, each ± its standard error. Learned potentials melted, quenched and relaxed them, and r²SCAN relaxed their middles further.\nLeft out: 3 because an atom of the melt reached an outer face.\nThreshold shift from the blank: −1.42 ± 0.08 V. Single cells scatter by 0.94 V, with quartiles of −1.96, −1.43 and −0.80 V.\nThat is a dipole of −0.52 ± 0.03 D for each added cation, counted positive where the hafnia's side is positive.\nFrom the stack with no layer, the shift would be −1.17 ± 0.09 V. The check against measurements didn't settle which zero is better.\nFormal ionic charges on the same atoms, with no electronic screening, would give −4.57 ± 0.44 V from the blank.\nIn 3 of the cells, HSE06 at fixed atoms moves the shift by −0.04 ± 0.03 V. That isn't included.\nNo measured shift was compared for Bi.\nNo measured shift was compared for Rb.\nBi: effective coordination number 3.6, with Bi–O bonds of 2.18 Å. Of its oxygens, 34% also bind Si and 64% Hf. Its depths have a standard deviation of 1.8 Å.\nRb: effective coordination number 5.7, with Rb–O bonds of 2.94 Å. Of its oxygens, 59% also bind Si and 44% Hf. Its depths have a standard deviation of 2.1 Å.\nAgainst the stack with no layer, Si–O–Si bridges change by +0.4 ± 0.2 a cell, and oxygens on just one Si by −0.6 ± 0.4. Against the blank, whose HfO₂ itself opens about two bridges, they change by +2.4 ± 0.2 and −4.6 ± 0.4.\nThickness added to the stack with no layer: +3.03 ± 0.03 Å. The melt was held 2.97 Å taller, by an assumed 41.0 Å³ for each added cation with its oxygen, so this thickness mostly repeats an input.\nGap of the whole slab: 4.13 ± 0.10 eV, against 5.09 in the blank. It is r²SCAN's mean of 3.25 eV, plus the 0.88 eV that HSE06 adds in 3 of the cells.\nIn r²SCAN the highest filled state lies 89% on O, 6% on Bi, with 30% in the two unmelted outer layers. In r²SCAN the lowest empty state lies 48% on O, 34% on Bi, 7% on Hf, 7% on Si, with 18% in the two unmelted outer layers. A state's shares are as our DFT code divides it among the atoms, and another division would give other shares.\nEnergy to take in a cation from Bi₂O₃ (space group 14, relaxed in r²SCAN in VASP) and Rb₂O (space group 225, relaxed in r²SCAN in VASP): −1.21 ± 0.03 eV. It includes what the fast quench leaves in the glass.\nr²SCAN's root mean square force on the melted atoms was 0.32 eV/Å before it relaxed them. The largest force left in a cell has a median of 0.11 eV/Å, and is at most 1.72.", "run_times": ["melt and quench of 2 cells with the learned potential PET-MAD, 64 runs (160 atoms): 1,852 to 6,949 s each on 4 vCPUs (AMD EPYC, Intel Xeon).", "r²SCAN relaxation in our DFT code, 125 runs (160 atoms): 99 to 931 s each on 16 vCPUs (AMD EPYC, Intel Xeon).", "HSE06 single point in our DFT code, 3 runs (160 atoms): 389 to 431 s each on 16 vCPUs (AMD EPYC)."]}